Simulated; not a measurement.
{"formula": "PtSnTe", "space_group": "Pca2_1", "property": "point defect", "of": {"defect": "Se on Te's site"}, "method": {"name": "HSE06 supercell at one k-point, with the atoms held where r²SCAN left them after a search in PBEsol, and corrected for its size", "program": "VASP 6.6.1, with our DFT code for the band gap and the permittivities, and pydefect 0.10.1 for the correction", "known_error": "This sort of defect wasn't checked systematically, but donors' levels deeper than 0.1 eV were 0.3 eV from measured ones on average, and anion vacancies' 0.5 eV; those tests had no host whose gap r²SCAN closes."}, "notes": ["Charges from +2 to −2 were calculated, in a supercell of 48 atoms whose images lie 11.3 Å apart. There, at one mean-value k-point, away from Γ, VASP relaxed 15 defect structures with PBEsol, and then, with r²SCAN, the best at each charge that the defect held. A relaxation stops, often at its first step in the second functional, once it is predicted to gain under 4 meV more in the first or 8 meV in the second, and that gain is counted. One that runs out of steps may have up to 50 meV left. The size correction (after Kumagai and Oba) uses a static permittivity of 29 to 30 by axis, from our DFT code's perturbation theory with r²SCAN. That functional gives this crystal a direct gap of only 0.25 eV, so the permittivity is a rough one, from a coarse k-mesh that avoids the points of high symmetry.", "An electron that might trap itself beside it wasn't sought. Only the nearest neighbours are listed, so longer bonds may be left out."], "caution": "Some of these results are doubtful; see the notes after them.", "structure": {"cell": {"a": 6.542, "b": 6.567, "c": 6.528}, "sites": [["Pt", "4a", 0.0043, 0.2452, 0], ["Sn", "4a", 0.1286, 0.1189, 0.37], ["Te", "4a", 0.1247, 0.6287, 0.1229]], "relaxed_in": "r²SCAN", "starting_structure": "a calculated one from the Materials Cloud three-dimensional crystals database, as copied in the data set Massive Atomic Diversity"}, "values": {"host_band_gap_eV": 0.17, "stable_charges": [0], "transition_levels": []}, "ground_state": {"method": "r²SCAN", "program": "our DFT code", "energy_above_hull_meV_per_atom": 0, "magnetic_order": "none"}, "notes_on_the_results": {"notes": ["VASP then ran HSE06 on one of the defect's structures and on the perfect cell, with the atoms held. Those are the states that were stable in r²SCAN or might become so, and the hybrid hasn't tested any other charge. The valence-band top is the perfect cell's highest level, moved by r²SCAN's step from its k-point to the true top, and the gap of 0.2 eV is HSE06's by our DFT code. Spin–orbit coupling is left out, and may narrow that gap by up to a few tenths of an eV.", "The defect is neutral at every Fermi level, with no level found in the gap. No positive state was found to be stable in the gap. No negative state was found to be stable in the gap.", "Counting from the valence-band top, the study from r²SCAN's energies, in the same gap, has no level in the gap.", "At a charge of 0, it has 3 Pt at 2.67 to 2.72 Å and 1 Sn at 2.73 Å, where Te had 3 Pt at 2.73 to 2.76 Å and 1 Sn at 2.87 Å.", "Another form of this crystal is 4 meV per atom lower, so this one may be unstable to a distortion that this supercell can't hold.", "The remaining notes are on the crystal's structure and ground state.", "Without spin–orbit coupling, a narrow gap in r²SCAN of a compound of Sb, Te, Hg or Tl can be too wide as well as too narrow."]}, "run_times": {"this_property": ["Our DFT code, r²SCAN single point (12 atoms, 36 k-points): 12 s on 4 vCPUs (AMD EPYC).", "Our DFT code, HSE06 single point with band energies, 3 runs (12 atoms, 54 k-points): from 5.0 min (bands at 6 k-points) to 7.9 min (bands at 9 k-points) on 16 vCPUs (Intel Xeon), summing to 20 min.", "Our DFT code, HSE06 single point (12 atoms, 54 k-points): 2.0 min on 16 vCPUs (Intel Xeon).", "Our DFT code, r²SCAN single point with band energies (12 atoms, 5×5×5 k-mesh, bands at 4 k-points): 37 s on 4 vCPUs (Intel Xeon).", "Our DFT code, r²SCAN DFPT permittivity and Born charges with their ground state (12 atoms, 36 k-points): 6.2 min on 16 vCPUs (Intel Xeon).", "Our DFT code, r²SCAN DFPT Γ-point phonons with their ground state (12 atoms, 36 k-points): 28 min on 16 vCPUs (Intel Xeon).", "pydefect, finite-size charge corrections, 12 runs: 2 to 3 s each on 4 vCPUs (Intel Xeon), summing to 25 s.", "Its runs, timed or not, include those on the perfect crystal, and the semilocal search for the defect's structures."]}}